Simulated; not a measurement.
{"formula": "La4AsP2Te", "space_group": "P2/m", "property": "electric field gradients and quadrupole couplings", "method": {"name": "r²SCAN+rVV10", "program": "dft", "known_error": "In our tests on 74 crystals, 83 quadrupole couplings of various elements lay typically 10% from the measured ones, and within 25% four times in five, though small ones can be far off."}, "notes": ["The gradients are for atoms at rest. Vzz is the tensor's principal value of largest size. A coupling is the size of eQVzz/h, for the isotope's tabulated quadrupole moment Q (Stone, IAEA, INDC(NDS)-0833, 2021). A site's number counts its element's sites in the structure's order.", "Spin–orbit coupling is left out, which can move the gradients at and beside Te. In our tests it moved some heavy elements' by next to nothing, and Bi's in Bi₂Se₃ by over half."], "values": {"sites": {"La1": {"Vzz_1e21_V_per_m2": -1.88, "asymmetry": 0.34, "isotope": "139La", "quadrupole_coupling_size_MHz": 9.35, "highest_NQR_line_MHz": 1.98}, "La2": {"Vzz_1e21_V_per_m2": 2.22, "asymmetry": 0.03, "isotope": "139La", "quadrupole_coupling_size_MHz": 11.1, "highest_NQR_line_MHz": 2.37}, "As": {"Vzz_1e21_V_per_m2": 1.08, "asymmetry": 0.26, "Vzz_axis": "at 77° to its shortest bond (to La)", "isotope": "75As", "quadrupole_coupling_size_MHz": 8.11, "highest_NQR_line_MHz": 4.1}, "P1": {"Vzz_1e21_V_per_m2": 0.2, "asymmetry": 0.41}, "P2": {"Vzz_1e21_V_per_m2": 0.35, "asymmetry": 0.19}, "Te": {"Vzz_1e21_V_per_m2": -1.45, "asymmetry": 0.03}}}, "structure": {"cell": {"a": 7.561, "b": 4.348, "c": 7.599, "beta": 109.27}, "sites": [["La", "2m", 0.2334, 0, 0.7291], ["La", "2n", 0.245, 0.5, 0.2626], ["As", "1a", 0, 0, 0], ["P", "1f", 0, 0.5, 0.5], ["P", "1g", 0.5, 0, 0.5], ["Te", "1e", 0.5, 0.5, 0]], "relaxed_in": "r²SCAN+rVV10", "starting_structure": "a calculated one from the Alexandria database"}, "ground_state": {"method": "r²SCAN+rVV10", "program": "dft", "energy_above_hull_meV_per_atom": 15, "magnetic_order": "none"}, "notes_on_the_results": {"notes": ["By Löwdin's projections, As's p orbital along the axis of Vzz holds 1.33 electrons, and the two across it 1.33 each on average. These counts move charge from anions to cations, so they compare only between sites with like neighbours, and to about 0.03 electron. In our tests an imbalance of under 0.2 electron followed the gradient poorly.", "At La1, La2, P1, P2 and Te, a coarser mesh of k-points may change the gradient by up to a quarter, or by 0.04 × 10²¹ V/m² where it is small."]}, "run_times": {"this_property": ["r²SCAN+rVV10 single point with electric field gradients, 2 runs (8 atoms): 18 s (864 k-points) and 38 s (1,760 k-points) on 16 vCPUs (AMD EPYC).", "r²SCAN+rVV10 single point (8 atoms, 384 k-points): 20 s on 16 vCPUs (AMD EPYC).", "Together these used 20 vCPU-minutes."]}}